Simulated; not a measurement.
{"formula": "Ba3MgRu2O9", "space_group": "P-3m1", "property": "effective masses", "method": {"name": "r²SCAN without spin–orbit coupling or phonons, as the bare bands' conductivity masses, averaged over each edge's carriers at 300 K", "program": "The DFT code and BoltzTraP2 26.3.1", "known_error": "We have no test on magnets, whose masses depend strongly on the functional."}, "notes": ["A carrier's mass is the harmonic mean over directions.", "The distance to the next band is the least at one k-point, among the states within 0.1 eV of the edge.", "The moments are held in their order, which a real crystal may have lost at 300 K. Another order, even of nearly the same energy, can halve or double a heavy mass.", "The remaining notes are on the crystal's structure and ground state.", "r²SCAN can choose the wrong magnetic order, or give one to a crystal that really has none."], "caution": "Some of these results are doubtful; see the notes after them.", "values": {"electron_mass_mₑ": 2.4, "electron_masses_by_direction_mₑ": {"in the ab plane": 2.0, "along c": 4.4}, "electron_density_of_states_mass_mₑ": 5.3, "effective_density_of_conduction_states_at_300_K_per_cm3": 3.1e+20, "conduction_bottom_at": "M", "distance_to_the_next_conduction_band_of_its_spin_eV": 0.17, "hole_mass_mₑ": 3.0, "hole_masses_by_direction_mₑ": {"in the ab plane": 2.9, "along c": 3.2}, "hole_density_of_states_mass_mₑ": 10, "effective_density_of_valence_states_at_300_K_per_cm3": 8.5e+20, "valence_top_at": "L", "distance_to_the_next_valence_band_of_its_spin_eV": 0.03}, "structure": {"cell": {"a": 5.695, "c": 6.976}, "sites": [["Ba", "1a", 0, 0, 0], ["Ba", "2d", "1/3", "2/3", 0.334], ["Mg", "1b", 0, 0, 0.5], ["Ru", "2d", "1/3", "2/3", 0.8295], ["O", "3e", 0.5, 0, 0], ["O", "6i", 0.1735, 0.8265, 0.6754]], "relaxed_in": "r²SCAN", "starting_structure": "a calculated one from the Alexandria database"}, "ground_state": {"method": "r²SCAN", "program": "dft", "energy_above_hull_meV_per_atom": 12, "magnetic_order": "antiferromagnetic"}, "notes_on_the_results": {"notes": ["The gap of these bands, 1.20 eV, is well under HSE06's, 2.51, so their edges may be other states than the real ones, or have other shapes.", "The remaining notes are on the crystal's structure and ground state.", "The crystal lies 12 meV per atom above another structure of this formula, one from the Materials Project in space group P6_3/mmc.", "Without a U, the gap in r²SCAN of a compound with moments on an open d shell can be several times too narrow.", "The ground state leaves out spin–orbit coupling, which is strong on Ru, and can change or remove the moments, and with them the order and any gap."]}, "run_times": {"this_property": ["r²SCAN single point with band energies, 5 runs (15 atoms, 243 k-points, spin-polarised): from 17 s (bands at 38 k-points) to 77 s (bands at 320 k-points) on 16 vCPUs (AMD EPYC), summing to 3.9 min.", "BoltzTraP2, band interpolation and Boltzmann transport (15 atoms, 12 bands, 490 irreducible k-points): 8 s on 4 vCPUs (Intel Xeon).", "Together these used 63 vCPU-minutes."]}}